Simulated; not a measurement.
{"formula": "Ba2RhOF6", "space_group": "Cc", "property": "refractive index and optical absorption", "method": {"name": "r²SCAN by independent particles, moved to HSE06's gap, without excitons, local fields, phonons or spin–orbit coupling", "program": "dft", "known_error": "We have no test on magnets, and in our tests on 54 other crystals with direct gaps over 1.2 eV, it missed the refractive index measured below the gap by 3% on average."}, "notes": ["The onsets share the error of HSE06's gap. We have no test on such magnets, and in our tests on 44 magnetic insulators of 3d metals HSE06 missed the measured gap by 0.7 eV on average.", "Coordinates of k are in the reciprocal axes of the conventional cell.", "The remaining notes are on the crystal's structure and ground state.", "r²SCAN can choose the wrong magnetic order, or give one to a crystal that really has none."], "caution": "Some of these results are doubtful; see the notes after them.", "structure": {"cell": {"a": 11.445, "b": 9.377, "c": 7.035, "beta": 125.48}, "sites": [["Ba", "4a", 0, 0.1208, 0], ["Ba", "4a", 0.2022, 0.3291, 0.6559], ["Rh", "4a", 0.3762, 0.003, 0.5402], ["O", "4a", 0.368, 0.0738, 0.783], ["F", "4a", 0.0026, 0.1479, 0.3754], ["F", "4a", 0.0635, 0.4082, 0.1753], ["F", "4a", 0.1863, 0.089, 0.8893], ["F", "4a", 0.2796, 0.185, 0.3779], ["F", "4a", 0.318, 0.4619, 0.0504], ["F", "4a", 0.4762, 0.1721, 0.2089]], "relaxed_in": "r²SCAN", "starting_structure": "a guess, made by putting other elements into another crystal's structure, and relaxing or resizing it with learned potentials"}, "values": {"refractive_index_at_long_wavelengths": 2.23, "electronic_permittivity": 5.55, "refractive_index_at_589_nm": 1.8, "refractive_index_at_589_nm_by_polarisation": {"along c": 1.98, "perpendicular to the bc plane": 1.69, "along b": 1.74}, "birefringence_at_long_wavelengths": 1.627, "birefringence_at_589_nm": 0.297, "abbe_number": null, "onset_of_direct_absorption_at_1_per_μm_eV": 1.83, "onset_above_band_gap_eV": 0.0, "onset_of_direct_absorption_at_10_per_μm_eV": 1.83, "direct_absorption_at_589_nm_per_μm": 41, "efficiency_of_an_ideal_solar_cell_0.5_μm_thick_by_direct_absorption_percent": 25.8}, "ground_state": {"method": "r²SCAN", "program": "dft", "energy_above_hull_meV_per_atom": 3, "magnetic_order": "antiferromagnetic"}, "notes_on_the_results": {"notes": ["Every transition is moved up by 1.25 eV, which makes the least direct gap 1.83 eV, as in HSE06. That is also its band gap.", "The transition across r²SCAN's least direct gap, at the zone-boundary point k = (0, 0, 0.5), is weak: its Kane energy 2|p|²/m is 0.56 eV, as a mean over polarisations. The first transition at that point whose mean Kane energy is 1 eV or more lies 3.02 eV higher. But absorption is strong just above that gap, so the transition across the least direct gap doesn't describe the edge.", "Some polarisation reaches 1 per μm at 1.83 eV, and at 4.06 eV all of them do, a spread of 2.22 eV. The first polarisation lies along c and the last nearly perpendicular to the bc plane, 87° apart. In between, the strongest absorption falls back to 0.20 per μm, at 3.32 eV.", "Up to 9 eV, the mean ε₂, smoothed, has peaks of 21 at 1.9 eV, 3.4 at 4.2 eV, 1.8 at 7.2 eV and 3.1 at 8.1 eV.", "Light of 589 nm lies above the direct gap, so the index there is the real part of a complex one, which we haven't tested and which can change fast with the wavelength. The mean index doesn't rise from 656 nm to 486, where it is 3.49 and 1.24, so it has no Abbe number.", "The mean indices, the absorption, its onsets and the efficiency are from n and k averaged over the three principal polarisations, whose permittivities are the eigenvalues of the complex tensor. The electronic permittivity is the mean of those eigenvalues in the static limit, and so needn't be the mean index squared. At 589 nm the three polarisations have indices of 1.69, 1.74 and 1.98, and coefficients 4πk/λ of 0.26, 0.72 and 123 per μm. The onsets that are given for single polarisations are for linear ones, which needn't be these. Where the polarisations differ much, a real film or powder can be far from their mean, depending on its grains' size and orientation. For the third polarisation, ε₁ is negative, and a flat face would reflect 81% of the light, so the coefficient says how fast light dies away inside the crystal, and not how much of a beam is absorbed. Strong transitions at lower photon energies push at least one polarisation's ε₁ near or below zero there. Local fields and those transitions' lifetimes would move and weaken that resonance, so the values at this wavelength are only rough.", "Sunlight (AM1.5G) offers 18.8 mA/cm² above the band gap of 1.83 eV, of which a film 500 nm thick on a mirror, with no reflection at its front, absorbs 18.3. With only the radiative loss of a perfect absorber with that gap, a film's efficiency would be 25.8%. That is as uncertain as the absorption near the edge.", "At photon energies where a polarisation has a negative ε₁ and an ε₂ under 0.05, it reflects light and hardly absorbs it, so its k counts as zero in the absorption, the onsets and the efficiency.", "The shift exceeds the gap that it corrects, so the strength of the absorption near the edge is uncertain. Where that absorption is strong, the index is uncertain too, even at long wavelengths. In a magnet one shift for all transitions is crude, and those within an ion's own shell, which colour many such crystals, are missing.", "The remaining notes are on the crystal's structure and ground state.", "In r²SCAN, a gap as narrow as this crystal's is often half the real one, or less."]}, "run_times": {"this_property": ["HSE06 single point with band energies (20 atoms, 3×3×3 k-mesh, bands at 8 k-points, spin-polarised): 2.6 min on 16 vCPUs (AMD EPYC).", "r²SCAN single point with independent-particle optics, 2 runs (20 atoms, 140 k-points, spin-polarised): 2.7 min (1 k-point for the optics, 57 empty bands) and 67 min (94 empty bands) on 16 vCPUs (AMD EPYC).", "Together these used 19 vCPU-hours."]}}